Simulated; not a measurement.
{"series": "Guests put into the same voids of amorphous MoN, in which only the guest changes", "guest": "In", "host": "amorphous MoN", "what": "One extra In atom, put in turn into each cell's roomiest void and the roomiest that lies 4.5 Å or more from that, and the lowest way that was found out of the place in which it comes to rest. That can be the site of a host atom, which it has pushed away. These are single hops, often uphill or with neighbours moving too, and not a path across the film.", "method": "Plane-wave PAW DFT in our DFT code, in neutral cells at the host's own lattice, with a Gaussian smearing of 0.1 eV and no vibrational terms. r²SCAN relaxed the atoms to about 0.025 eV/Å, and ran climbing-image elastic bands to 0.06, at the one k-point (¼, ¼, ¼) and without the program's default test that a top has only one unstable direction. Its energies are single points with a search for lower electronic states, on a shifted 2×2×2 mesh, with a smooth cutoff centred on 510 eV, and are extrapolated to no smearing. PBEsol and RPBE have the same structures, scaled to the host's volume in that functional, with no relaxation or search of their own, so a very low barrier can come out negative. They start from r²SCAN's state, or for a foreign guest from V to Ni afresh, with a moment on it.", "search": "The learned potential PET-MAD-S 1.6 let the guest fall, up to six times, to any lower state that it found within 2 Å or behind a barrier under 0.3 eV. It then pulled it in up to 16 directions until it rested in a well 2 Å or more away, and relaxed up to six of those paths. r²SCAN ran up to four of the lowest. From r²SCAN's start, another learned potential then made bands to up to 32 points around the guest, and r²SCAN ran up to three of the lowest. Where r²SCAN met a lower start, both searches proposed again from there, for up to six rounds in all. r²SCAN's lowest band from the last start that moves the guest 1.8 Å or more is given, with any that ends in a well preferred. In 1 of the voids a like guest's result pointed to a much lower path or site, so its path, or its whole structure with this guest in its place, was tried too, with more rounds from any lower start. ", "definitions": "The solution energy is the cell's with the guest, less the host's and that of an atom of the guest's element. Where the host relaxed to a lower state once the guest was taken out, that state is the reference (host_settled_by_eV). The barrier is the path's top over its start, and the top over the element is the sum of those two. Any settling of the glass along the path counts in its top and end. Where the guest's resting place includes the chief moves of a still lower state, which the same cell reached once a guest was taken out in another run, that one is the reference (host_settled_in_another_run_by_eV). An element's reference is its crystal, relaxed in each functional: body-centred tetragonal In. A rate is (kT/h) exp(−barrier/kT), with that prefactor assumed, for a guest that is already at the start. It ignores the hop back, and so is no rate of diffusion. Neighbours lie within 0.45 Å of the sum of the two covalent radii. Charges and volumes are Bader's, and are null where the program warned of unstable basins at or beside the guest, and for Be, whose charges proved erratic. Moments are Hirshfeld's, and in a host that is otherwise no magnet a small one on the cell alone may be an artefact. atoms_near lists those within 3.6 Å of the guest, by their x, y and z from it in Å. band is at the one k-point, and gives each image's distance of the guest from its start in Å, and its energy in eV. Of the other bands, an unfinished one was usually stopped as too high, so its top is no saddle, and one to no well ends under 0.05 eV below its top. band's_warnings are the program's own codes. estimated_change_at_a_relaxed_volume_eV comes from the pressures and the bulk modulus, and isn't included in any value.", "lab_check": "This missed its check. It rests on three loose measurements of Cu's activation energy, with a mark of 25% on average. The last probably includes the energy of solution, and our mean top over the element is 58% under it. We found no value that we could use for amorphous Ta–N, Ta–Si–N, Ti–Si–N, W–N or a carbide. In 32 scored cases in metallic glasses the same barrier was on average 53% off, and too low in all. So these single hops' barriers and rates shouldn't be taken for those of long-range diffusion. No solution energy was checked.", "known_errors": "Sites differ, so in nitrides and carbides a case's mean solution energy has a standard error of about 0.24 eV (34% of its typical size), and its mean barrier one of 0.23 eV (18%). In other hosts those are 0.16 eV (26%) and 0.18 eV (16%). A missed path leaves a barrier too high, and a missed site leaves a solution energy too high and usually its barrier too low. A settling of the glass that no run exposed counts as binding, and leaves a solution energy too low. The later rounds of the search lowered the first round's top by over 0.1 eV in 161 of 791 voids. In 5% of hops the motion across the top is chiefly the host's, so the barrier of the guest's own step may differ. In 15 cases, a search twice as hard from another seed moved 90 solution energies by a mean of 0.24 eV (31% of their mean size): 22 down and 14 up by over 0.1 eV, and at worst by 2.0. It moved 88 barriers by a mean of 0.29 eV (22% of their mean size): 22 down and 24 up by over 0.1 eV, and at worst by 2.5. It moved those 15 cases' mean barriers by a mean of 0.16 eV (12% of their mean size). Going from the one k-point to the mesh moved 1309 barriers of voids and vacancies by a mean of 0.05 eV (5% of their mean size), and a 3×3×3 mesh then moved 16 voids' barriers by a mean of 0.02 eV (1% of their mean size). VASP's r²SCAN, on the same structures, differed from 23 barriers by a mean of 0.005 eV (0.5% of their mean size). The test of a top's order left 13 voids' barriers unchanged, 12 of them in metallic glasses. Three more, in trial cells of nitrides, gave no comparison, as the repeat found a lower start. No larger cell was tried.", "the_host": {"cells": "3 periodic cells with no surface, chosen from four or five for a low energy and no strong Bragg peak, though so small a cell can be partly ordered or demixed. Learned potentials quenched them from the melt (NEP89, under 1 GPa, at about 400 K/ps; PET-MAD-S 1.6 at about 200 K/ps), with springs to keep hot anions from pairing. The learned PET-MAD-S 1.6 annealed each briefly and kept whichever of 430 or more local disturbances, swaps of unlike atoms among them, lowered it, and r²SCAN relaxed it to about zero stress. Such a glass can still settle further, and a deposited film can be more porous, less pure or crystalline.", "atoms_in_a_cell": {"Mo": 56, "N": 56}, "in_r²SCAN_without_spin": {"density_g_cm3": 7.95, "one_cell's_rough_bulk_modulus_GPa": 240, "states_at_the_Fermi_level_per_eV_and_atom": 0.39, "mean_Bader_charges_e": {"Mo": 1.4, "N": -1.4}}}, "over_the_voids": {"solution_energy_eV": {"count": 6, "mean": {"r²SCAN": 1.29, "PBEsol": 0.97, "RPBE": 1.6}, "r²SCAN's_range": [0.75, 2.05], "r²SCAN's_standard_error": 0.19, "methods'_agreement_beyond_0.05_eV": {"on_each_member's_sign": {"agree": 6, "disagree": 0}, "on_each_pair's_order": {"agree": 13, "disagree": 0, "too_close_to_tell": 2}}}, "barrier_eV": {"count": 6, "mean": {"r²SCAN": 1.96, "PBEsol": 2.04, "RPBE": 1.82}, "r²SCAN's_range": [0.81, 3.8], "r²SCAN's_standard_error": 0.42, "methods'_agreement_beyond_0.05_eV": {"on_each_member's_sign": {"agree": 6, "disagree": 0}, "on_each_pair's_order": {"agree": 14, "disagree": 0, "too_close_to_tell": 1}}}, "top_over_the_element_eV": {"count": 6, "mean": {"r²SCAN": 3.25, "PBEsol": 3.01, "RPBE": 3.42}, "r²SCAN's_range": [2.01, 4.69], "r²SCAN's_standard_error": 0.36, "methods'_agreement_beyond_0.05_eV": {"on_each_member's_sign": {"agree": 6, "disagree": 0}, "on_each_pair's_order": {"agree": 13, "disagree": 2}}}}, "voids": [{"cell": 1, "solution_energy_eV": {"r²SCAN": 0.75, "PBEsol": 0.14, "RPBE": 1.29}, "barrier_eV": {"r²SCAN": 2.23, "PBEsol": 2.54, "RPBE": 2.01}, "top_over_the_element_eV": {"r²SCAN": 2.98, "PBEsol": 2.68, "RPBE": 3.3}, "end_over_start_eV": {"r²SCAN": 1.93, "PBEsol": 2.08, "RPBE": 1.84}, "log10_of_the_hop's_rate_per_s": {"100 °C": {"r²SCAN": -17.2, "PBEsol": -21.4, "RPBE": -14.3, "spread": 7.1}, "400 °C": {"r²SCAN": -3.5, "PBEsol": -5.9, "RPBE": -1.9, "spread": 4.0}}, "in_r²SCAN": {"start's_distance_from_the_void_Å": 1.8, "at_the_start": {"neighbours": {"Mo": {"count": 7, "shortest_Å": 2.68, "mean_Å": 3.03}, "N": {"count": 2, "shortest_Å": 2.2, "mean_Å": 2.34}}, "charge_e": 0.63, "volume_Å³": 18.2, "moment_μB": 0.0, "atoms_near": "N -0.96 -1.72 -0.99; N -0.56 2.37 -0.42; Mo 1.07 1.88 -1.58; N 2.08 -1.82 -0.10; Mo -0.90 -0.37 2.60; N -2.39 -0.89 1.34; Mo 1.64 1.54 2.00; Mo 0.68 -2.88 -1.02; Mo 1.88 -1.66 1.88; N 2.70 0.65 -1.47; Mo -2.10 2.15 0.97; Mo -1.55 -2.77 0.84; N 2.99 0.02 1.97"}, "host_atoms_displaced_over_1_Å_at_the_start": {"Mo": 3, "N": 4}, "rise_in_the_cell's_pressure_on_insertion_GPa": -0.47, "estimated_change_at_a_relaxed_volume_eV": {"solution_energy": 0.0, "barrier": -0.07}, "at_the_top": {"neighbours": {"Mo": {"count": 8, "shortest_Å": 2.76, "mean_Å": 2.98}, "N": {"count": 1, "shortest_Å": 2.17, "mean_Å": 2.17}}, "charge_e": 0.4, "volume_Å³": 19.2, "moment_μB": 0.0, "atoms_near": "N 0.22 1.27 -1.74; N 0.67 -0.39 2.61; Mo -0.54 -1.91 1.92; Mo 1.63 -2.21 -0.33; Mo -0.50 1.36 2.40; N 2.68 -0.87 0.84; Mo 1.53 2.51 -0.59; Mo -1.31 2.43 -1.17; N -0.84 -1.53 -2.44; Mo -1.36 -2.62 -0.84; N 0.04 -3.14 0.44; Mo 2.22 0.81 2.17; N -2.53 2.02 0.19; Mo -0.78 0.32 -3.15; N 1.90 -1.38 -2.29; N 2.81 1.41 -1.70"}, "moving_most_across_the_top": "N, 5.7 Å from the guest", "at_the_end": {"neighbours": {"Mo": {"count": 8, "shortest_Å": 2.73, "mean_Å": 3.03}, "N": {"count": 1, "shortest_Å": 2.2, "mean_Å": 2.2}}, "charge_e": 0.57, "volume_Å³": 18.1, "moment_μB": 0.0}, "jump_Å": 2.62, "neighbours_left_behind": 5, "other_atoms_that_moved_over_1_Å": ["N 1.3", "Mo 1.1", "Mo 1.1", "N 1.1", "N 1.1", "N 1.1", "Mo 1.0"], "band": [[0.0, 0.0], [0.0, 0.2], [0.1, 0.92], [0.1, 1.55], [0.2, 1.54], [0.8, 1.81], [1.9, 2.17], [2.2, 2.22], [2.3, 2.2], [2.5, 1.99], [2.6, 1.91]], "other_bands'_tops_eV": ["3.91 (unfinished)", "3.06 (unfinished)"], "proposed_paths_that_gave_no_band": 1, "moved_with_spin": false, "rise_in_the_cell's_pressure_from_start_to_top_GPa": 2.49}}, {"cell": 1, "doubts": ["Some of these results are doubtful; see the notes after them."], "solution_energy_eV": {"r²SCAN": 1.2, "PBEsol": 0.72, "RPBE": 1.46}, "barrier_eV": {"r²SCAN": 0.81, "PBEsol": 0.98, "RPBE": 0.78}, "top_over_the_element_eV": {"r²SCAN": 2.01, "PBEsol": 1.7, "RPBE": 2.24}, "end_over_start_eV": {"r²SCAN": 0.78, "PBEsol": 0.98, "RPBE": 0.82}, "log10_of_the_hop's_rate_per_s": {"100 °C": {"r²SCAN": 1.9, "PBEsol": -0.4, "RPBE": 2.3, "spread": 2.7}, "400 °C": {"r²SCAN": 7.1, "PBEsol": 5.8, "RPBE": 7.3, "spread": 1.5}}, "in_r²SCAN": {"start's_distance_from_the_void_Å": 3.9, "at_the_start": {"neighbours": {"Mo": {"count": 7, "shortest_Å": 2.66, "mean_Å": 2.89}, "N": {"count": 1, "shortest_Å": 2.25, "mean_Å": 2.25}}, "charge_e": 0.42, "volume_Å³": 18.5, "moment_μB": 0.0, "atoms_near": "N -0.52 -2.13 -0.53; N -1.82 1.05 -1.59; Mo -1.41 -1.91 1.21; N 1.72 2.00 -0.73; Mo 0.07 1.74 -2.17; Mo 2.34 1.03 1.14; Mo 2.40 0.12 -1.49; N 0.68 1.83 2.10; Mo -1.95 2.23 -0.06; Mo 0.41 -1.93 -2.31; Mo 0.51 3.07 0.38; N 3.26 -0.61 0.17; N -0.20 -1.47 3.00; N -2.66 -0.60 2.00; N -1.66 -1.21 -2.86; N 2.36 -0.39 2.66"}, "host_atoms_displaced_over_1_Å_at_the_start": {"N": 1}, "rise_in_the_cell's_pressure_on_insertion_GPa": 1.71, "estimated_change_at_a_relaxed_volume_eV": {"solution_energy": -0.05, "barrier": -0.06}, "at_the_top": {"neighbours": {"Mo": {"count": 5, "shortest_Å": 2.72, "mean_Å": 2.75}, "N": {"count": 1, "shortest_Å": 2.06, "mean_Å": 2.06}}, "charge_e": 0.65, "volume_Å³": 17.5, "moment_μB": 0.0, "atoms_near": "N -1.64 -0.97 -0.79; N 2.52 0.64 0.09; N 0.28 2.58 -0.71; Mo 1.32 2.14 1.05; Mo -2.45 -0.70 0.96; Mo 2.09 -0.95 1.47; Mo 1.70 1.40 -1.65; Mo -0.67 -0.80 -2.60; N 0.57 -2.24 1.89; N 2.10 -2.21 -0.29; N 1.40 0.79 2.62; N -1.21 -0.24 2.82; N 0.36 -2.41 -2.39; Mo 2.15 -1.49 -2.24; N -0.36 2.91 1.99"}, "moving_most_across_the_top": "the guest", "at_the_end": {"neighbours": {"Mo": {"count": 6, "shortest_Å": 2.57, "mean_Å": 2.85}, "N": {"count": 3, "shortest_Å": 2.08, "mean_Å": 2.35}}, "charge_e": 0.84, "volume_Å³": 15.8, "moment_μB": 0.0}, "jump_Å": 2.29, "neighbours_left_behind": 3, "other_atoms_that_moved_over_1_Å": [], "band": [[0.0, 0.0], [0.2, 0.19], [0.7, 0.53], [1.1, 0.72], [1.6, 0.75], [1.9, 0.73], [2.3, 0.68]], "other_bands'_tops_eV": ["3.51 (unfinished)"], "moved_with_spin": false, "rise_in_the_cell's_pressure_from_start_to_top_GPa": 0.79}, "notes_on_the_results": {"doubts": ["The end lies under 0.05 eV below the top, on the band or in the single points, so the guest may fall straight back."]}}, {"cell": 2, "doubts": ["Some of these results are doubtful; see the notes after them."], "solution_energy_eV": {"PBEsol": 1.28, "RPBE": 1.9}, "barrier_eV": {"PBEsol": 1.27, "RPBE": 1.35}, "top_over_the_element_eV": {"PBEsol": 2.55, "RPBE": 3.24}, "end_over_start_eV": {"PBEsol": 1.09, "RPBE": 0.9}, "log10_of_the_hop's_rate_per_s": {"100 °C": {"r²SCAN": -7.1, "PBEsol": -4.3, "RPBE": -5.3, "spread": 2.8}, "400 °C": {"r²SCAN": 2.1, "PBEsol": 3.6, "RPBE": 3.1, "spread": 1.5}}, "host_settled_by_eV": {"r²SCAN": 0.27}, "in_r²SCAN": {"start's_distance_from_the_void_Å": 0.6, "at_the_start": {"neighbours": {"Mo": {"count": 7, "shortest_Å": 2.67, "mean_Å": 2.84}, "N": {"count": 3, "shortest_Å": 2.23, "mean_Å": 2.36}}, "charge_e": 0.7, "volume_Å³": 15.3, "moment_μB": 0.0}, "host_atoms_displaced_over_1_Å_at_the_start": {"N": 1}, "rise_in_the_cell's_pressure_on_insertion_GPa": 1.95, "estimated_change_at_a_relaxed_volume_eV": {"solution_energy": -0.08, "barrier": -0.03}, "at_the_top": {"neighbours": {"Mo": {"count": 6, "shortest_Å": 2.63, "mean_Å": 2.8}, "N": {"count": 2, "shortest_Å": 2.3, "mean_Å": 2.31}}, "charge_e": 0.6, "volume_Å³": 16.6, "moment_μB": 0.0, "atoms_near": "N 0.90 -2.03 -0.61; N 0.46 -1.10 1.98; Mo 2.21 -1.19 0.81; Mo -0.29 1.43 -2.22; Mo -2.14 1.30 0.94; N -2.07 1.25 -1.15; Mo 0.77 2.75 0.55; Mo 0.20 -1.45 -2.56; Mo -1.62 -1.24 2.17; N -0.53 2.11 2.04; N -2.93 -0.61 0.87; N -1.54 -2.17 -1.78; N 3.17 -0.29 -0.81; N 0.64 2.94 -1.42; N -1.24 -3.02 1.19; N 2.77 0.38 2.11; Mo -2.83 -2.19 -0.36"}, "moving_most_across_the_top": "N, 3.3 Å from the guest", "at_the_end": {"neighbours": {"Mo": {"count": 7, "shortest_Å": 2.56, "mean_Å": 2.86}, "N": {"count": 1, "shortest_Å": 2.24, "mean_Å": 2.24}}, "charge_e": 0.19, "volume_Å³": 19.3, "moment_μB": 0.0}, "jump_Å": 2.28, "neighbours_left_behind": 6, "other_atoms_that_moved_over_1_Å": ["N 2.1"], "band": [[0.0, 0.0], [0.1, 0.25], [0.2, 0.67], [0.3, 1.1], [0.4, 1.38], [0.4, 1.35], [0.4, 1.13], [0.6, 0.98], [0.8, 0.95], [1.6, 1.17], [2.3, 0.9]], "band's_warnings": ["neb_end_point"], "other_bands'_tops_eV": ["1.65 (unfinished)", "2.55 (unfinished)", "2.58 (unfinished)"], "moved_with_spin": false, "rise_in_the_cell's_pressure_from_start_to_top_GPa": 0.44}, "notes_on_the_results": {"doubts": ["The motion across the top is chiefly that of other atoms, so the barrier of the hopping atom's own step may differ."]}}, {"cell": 2, "doubts": ["Some of these results are doubtful; see the notes after them."], "solution_energy_eV": {"r²SCAN": 1.28, "PBEsol": 0.9, "RPBE": 1.64}, "barrier_eV": {"r²SCAN": 1.98, "PBEsol": 2.01, "RPBE": 1.85}, "top_over_the_element_eV": {"r²SCAN": 3.26, "PBEsol": 2.91, "RPBE": 3.49}, "end_over_start_eV": {"r²SCAN": 1.53, "PBEsol": 1.5, "RPBE": 1.4}, "log10_of_the_hop's_rate_per_s": {"100 °C": {"r²SCAN": -13.9, "PBEsol": -14.3, "RPBE": -12.1, "spread": 2.2}, "400 °C": {"r²SCAN": -1.7, "PBEsol": -1.9, "RPBE": -0.7, "spread": 1.2}}, "host_settled_in_another_run_by_eV": {"r²SCAN": 0.24}, "in_r²SCAN": {"start's_distance_from_the_void_Å": 1.2, "at_the_start": {"neighbours": {"Mo": {"count": 6, "shortest_Å": 2.67, "mean_Å": 2.88}, "N": {"count": 2, "shortest_Å": 2.19, "mean_Å": 2.24}}, "charge_e": 0.59, "volume_Å³": 17.5, "moment_μB": 0.0, "cell's_moment_μB": 0.6, "atoms_near": "N 0.78 2.02 -0.33; N -1.88 1.33 0.01; Mo 1.12 -2.35 0.60; N 2.54 -1.06 -0.28; Mo 1.07 -1.62 -2.00; Mo 0.80 1.80 2.05; Mo -2.25 -0.01 -1.85; Mo -2.42 0.21 1.60; N -1.00 1.43 -2.56; N 1.31 -1.36 2.53; N 1.27 0.19 -2.90; N 2.59 0.92 1.59; Mo -1.00 2.93 -0.76; N -0.21 -3.20 -0.59; N -0.99 1.25 2.94; Mo 0.91 2.30 -2.55; N -2.49 -1.82 1.77; N -3.55 -0.46 -0.14"}, "host_atoms_displaced_over_1_Å_at_the_start": {"Mo": 2, "N": 1}, "rise_in_the_cell's_pressure_on_insertion_GPa": 2.78, "estimated_change_at_a_relaxed_volume_eV": {"solution_energy": -0.09, "barrier": 0.0}, "at_the_top": {"neighbours": {"Mo": {"count": 7, "shortest_Å": 2.77, "mean_Å": 3.03}, "N": {"count": 2, "shortest_Å": 2.19, "mean_Å": 2.23}}, "charge_e": 0.72, "volume_Å³": 17.4, "moment_μB": 0.0, "atoms_near": "N 0.49 1.18 -1.78; N 2.20 0.23 0.56; N -2.18 0.26 -1.43; Mo -2.64 -0.79 0.18; N 1.01 -2.29 1.26; Mo 0.44 -2.79 -0.75; Mo 1.20 0.77 2.59; Mo -0.34 -1.62 2.50; N 2.07 -1.72 -1.51; Mo 2.37 1.65 -1.18; Mo -1.34 1.90 -2.12; N -0.84 0.18 3.19; Mo -2.22 2.35 0.73; N 1.76 2.85 0.41; N -1.14 3.28 -0.68"}, "moving_most_across_the_top": "Mo, 3.3 Å from the guest", "at_the_end": {"neighbours": {"Mo": {"count": 7, "shortest_Å": 2.79, "mean_Å": 3.0}, "N": {"count": 2, "shortest_Å": 2.21, "mean_Å": 2.28}}, "charge_e": 0.7, "volume_Å³": 17.0, "moment_μB": 0.0, "cell's_moment_μB": 0.4}, "jump_Å": 2.05, "neighbours_left_behind": 3, "other_atoms_that_moved_over_1_Å": ["Mo 2.0", "N 1.6", "Mo 1.3", "Mo 1.1", "Mo 1.0"], "band": [[0.0, 0.0], [0.3, 0.48], [0.7, 0.74], [1.0, 0.38], [1.1, 0.59], [1.2, 1.38], [1.4, 1.26], [1.6, 2.05], [1.5, 1.57], [1.9, 1.79], [2.0, 1.39]], "other_bands'_tops_eV": ["2.14", "2.18", "4.15 (unfinished)"], "moved_with_spin": false, "rise_in_the_cell's_pressure_from_start_to_top_GPa": 0.02}, "notes_on_the_results": {"doubts": ["The motion across the top is chiefly that of other atoms, so the barrier of the hopping atom's own step may differ."]}}, {"cell": 3, "solution_energy_eV": {"r²SCAN": 0.88, "PBEsol": 0.75, "RPBE": 1.27}, "barrier_eV": {"r²SCAN": 3.8, "PBEsol": 3.89, "RPBE": 3.57}, "top_over_the_element_eV": {"r²SCAN": 4.69, "PBEsol": 4.64, "RPBE": 4.83}, "end_over_start_eV": {"r²SCAN": 3.34, "PBEsol": 3.32, "RPBE": 3.24}, "log10_of_the_hop's_rate_per_s": {"100 °C": {"r²SCAN": -38.5, "PBEsol": -39.6, "RPBE": -35.3, "spread": 4.3}, "400 °C": {"r²SCAN": -15.3, "PBEsol": -16.0, "RPBE": -13.6, "spread": 2.4}}, "host_settled_in_another_run_by_eV": {"r²SCAN": 0.25}, "in_r²SCAN": {"start's_distance_from_the_void_Å": 1.6, "at_the_start": {"neighbours": {"Mo": {"count": 9, "shortest_Å": 3.0, "mean_Å": 3.14}, "N": {"count": 2, "shortest_Å": 2.16, "mean_Å": 2.21}}, "charge_e": 0.77, "volume_Å³": 17.4, "moment_μB": 0.0, "atoms_near": "N -1.10 -0.03 -1.86; N -1.25 -1.19 1.45; N 1.58 -0.73 2.30; Mo 1.72 1.25 2.12; Mo 2.31 1.76 -0.79; Mo 2.69 -1.27 0.48; N 1.15 2.70 0.68; Mo 1.42 -2.19 -1.54; Mo -2.95 -0.19 0.67; N 0.51 2.40 -1.87; N 1.23 -2.85 0.52; Mo -0.58 2.61 1.77; N -2.27 1.52 1.68; Mo 0.37 0.75 -3.10; N 2.27 0.42 -2.27; Mo 0.28 -2.28 2.48; Mo -1.45 0.19 3.07; N 3.28 0.76 0.81; N -0.72 -2.97 -1.73"}, "host_atoms_displaced_over_1_Å_at_the_start": {"Mo": 3, "N": 3}, "rise_in_the_cell's_pressure_on_insertion_GPa": 2.87, "estimated_change_at_a_relaxed_volume_eV": {"solution_energy": -0.22, "barrier": -0.29}, "at_the_top": {"neighbours": {"Mo": {"count": 4, "shortest_Å": 2.88, "mean_Å": 3.0}, "N": {"count": 3, "shortest_Å": 2.11, "mean_Å": 2.14}}, "charge_e": 1.12, "volume_Å³": 16.8, "moment_μB": 0.0, "atoms_near": "N -2.00 0.64 0.18; N 0.91 -0.46 -1.87; N 1.35 1.35 1.06; Mo -0.08 -2.71 0.97; Mo -2.09 -0.62 1.94; Mo 2.48 -0.33 1.54; N -0.94 0.81 2.99; N -2.10 -2.35 0.84; Mo 2.32 -1.94 -1.25; N 3.26 -0.37 -0.32; N 0.53 -3.11 -1.05; Mo 1.34 3.11 0.41; Mo -2.12 2.09 1.69; Mo 2.67 0.78 -2.00; N 0.81 -2.06 2.71; Mo -0.14 -2.26 -2.73"}, "moving_most_across_the_top": "the guest", "at_the_end": {"neighbours": {"Mo": {"count": 4, "shortest_Å": 2.85, "mean_Å": 2.98}, "N": {"count": 3, "shortest_Å": 2.12, "mean_Å": 2.16}}, "charge_e": 1.06, "volume_Å³": 16.9, "moment_μB": 0.0}, "jump_Å": 2.78, "neighbours_left_behind": 9, "other_atoms_that_moved_over_1_Å": ["Mo 2.3", "Mo 1.5", "Mo 1.4", "N 1.1"], "band": [[0.0, 0.0], [0.4, 1.13], [0.6, 2.15], [0.9, 2.41], [1.7, 2.94], [2.6, 3.96], [2.8, 3.54]], "other_bands'_tops_eV": ["4.26"], "proposed_paths_that_gave_no_band": 1, "moved_with_spin": false, "rise_in_the_cell's_pressure_from_start_to_top_GPa": 1.85}}, {"cell": 3, "took_the_site_of_a_host_atom": "Mo", "solution_energy_eV": {"r²SCAN": 2.05, "PBEsol": 2.05, "RPBE": 2.04}, "barrier_eV": {"r²SCAN": 1.46, "PBEsol": 1.55, "RPBE": 1.38}, "top_over_the_element_eV": {"r²SCAN": 3.51, "PBEsol": 3.6, "RPBE": 3.41}, "end_over_start_eV": {"r²SCAN": 1.28, "PBEsol": 1.34, "RPBE": 1.18}, "log10_of_the_hop's_rate_per_s": {"100 °C": {"r²SCAN": -6.8, "PBEsol": -8.1, "RPBE": -5.7, "spread": 2.4}, "400 °C": {"r²SCAN": 2.2, "PBEsol": 1.5, "RPBE": 2.8, "spread": 1.3}}, "in_r²SCAN": {"start's_distance_from_the_void_Å": 2.1, "at_the_start": {"neighbours": {"Mo": {"count": 7, "shortest_Å": 2.76, "mean_Å": 3.12}, "N": {"count": 3, "shortest_Å": 2.15, "mean_Å": 2.36}}, "charge_e": 0.87, "volume_Å³": 16.8, "moment_μB": 0.0, "atoms_near": "N 0.78 0.52 1.93; N 2.26 -0.58 -0.55; N -1.05 -1.62 1.66; N 0.40 -0.88 -2.47; Mo -1.17 2.45 -0.52; Mo 1.23 -2.40 -1.04; Mo -1.28 -1.88 -2.12; Mo -2.56 0.64 -1.64; N 1.84 2.39 -1.07; N -2.81 -1.34 -0.92; Mo -0.33 0.95 -3.10; N -0.62 2.94 1.44; Mo -1.78 -2.86 0.16; Mo 0.55 -1.07 3.16; Mo 1.36 3.09 0.83; Mo -0.44 1.67 3.06; Mo 2.30 -0.59 -2.65; N -3.29 1.37 0.31; Mo 3.32 1.32 -0.37"}, "host_atoms_displaced_over_1_Å_at_the_start": {"Mo": 1, "N": 2}, "rise_in_the_cell's_pressure_on_insertion_GPa": 5.91, "estimated_change_at_a_relaxed_volume_eV": {"solution_energy": -0.62, "barrier": -0.18}, "at_the_top": {"neighbours": {"Mo": {"count": 4, "shortest_Å": 2.71, "mean_Å": 2.98}, "N": {"count": 2, "shortest_Å": 2.15, "mean_Å": 2.33}}, "charge_e": 0.78, "volume_Å³": 19.7, "moment_μB": 0.0, "atoms_near": "N 0.86 1.86 0.64; N 2.11 -0.11 -1.36; N -2.03 -1.22 1.09; Mo 0.88 -1.81 -1.82; Mo -1.27 0.08 2.41; N 0.06 -0.22 -2.95; Mo -0.45 2.46 2.05; Mo -2.05 -2.42 -0.72; N 0.46 0.89 3.23; N 0.76 -2.58 2.11; Mo -1.29 2.89 -1.33; N -3.03 -0.86 -1.74"}, "moving_most_across_the_top": "the guest", "at_the_end": {"neighbours": {"Mo": {"count": 6, "shortest_Å": 2.8, "mean_Å": 2.95}, "N": {"count": 3, "shortest_Å": 2.26, "mean_Å": 2.3}}, "charge_e": 1.11, "volume_Å³": 14.7, "moment_μB": 0.0}, "jump_Å": 2.4, "neighbours_left_behind": 5, "other_atoms_that_moved_over_1_Å": ["Mo 1.5"], "band": [[0.0, 0.0], [0.1, 0.14], [0.0, 0.83], [0.1, 1.17], [0.1, 1.02], [0.1, 1.03], [0.3, 1.34], [1.0, 1.56], [1.7, 1.51], [2.1, 1.55], [2.4, 1.42]], "proposed_paths_that_gave_no_band": 1, "moved_with_spin": false, "rise_in_the_cell's_pressure_from_start_to_top_GPa": 0.84}}], "run_times": ["a search for paths on the learned potential PET-MAD-S 1.6 (113 atoms): 3,202 s on 16 vCPUs (AMD EPYC).", "r²SCAN relaxations and elastic bands in our DFT code, for a guest in a void, 18 runs (113 atoms): 14 to 175 s each on one H100.", "searches for saddles and their ends with a learned potential, and not DFT, 9 runs (113 atoms): 17 to 142 s each on one shared H100.", "a search for paths on the learned potential PET-MAD-S 1.6, 5 runs (113 atoms): 1,538 to 3,555 s each on 4 vCPUs (AMD EPYC).", "searches for lower electronic states, and single points in r²SCAN, PBEsol and RPBE, in our DFT code, 8 runs (112 to 113 atoms): 31 to 120 s each on one H100.", "r²SCAN relaxation of an element's crystal in our DFT code (1 atoms): 19 s on 8 vCPUs (AMD EPYC).", "PBEsol relaxation of an element's crystal in our DFT code (1 atoms): 16 s on 8 vCPUs (AMD EPYC).", "RPBE relaxation of an element's crystal in our DFT code (1 atoms): 20 s on 8 vCPUs (AMD EPYC).", "searches for lower electronic states, and single points in r²SCAN, PBEsol and RPBE, in our DFT code, 2 runs (112 atoms): 28 to 36 s each on one H200."]}